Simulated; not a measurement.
{"formula": "Sr2Cu(SeO3)3", "space_group": "P-1", "property": "refractive index and optical absorption", "method": {"name": "r²SCAN by independent particles, moved to HSE06's gap, without excitons, local fields, phonons or spin–orbit coupling", "program": "dft", "known_error": "We have no test on magnets, and in our tests on 54 other crystals with direct gaps over 1.2 eV, it missed the refractive index measured below the gap by 3% on average."}, "notes": ["The onsets share the error of HSE06's gap. In our tests on nine magnetic oxides of copper, HSE06's gap was always wider than the measured one, by 1.4 eV on average.", "The remaining notes are on the crystal's structure and ground state.", "r²SCAN binds monovalent Cu in oxides too weakly against divalent Cu and the metal, by about 0.1 eV for each Cu atom in our test against measurement. So it makes Cu₂O unstable against CuO and Cu, though the real one is stable.", "r²SCAN can choose the wrong magnetic order, or give one to a crystal that really has none."], "caution": "Some of these results are doubtful; see the notes after them.", "structure": {"cell": {"a": 7.206, "b": 7.774, "c": 8.646, "alpha": 102.58, "beta": 105.24, "gamma": 96.37}, "sites": [["Sr", "2i", 0.1223, 0.4858, 0.3066], ["Sr", "2i", 0.2594, 0.911, 0.1088], ["Cu", "2i", 0.4122, 0.6588, 0.7511], ["Se", "2i", 0.1328, 0.9183, 0.7031], ["Se", "2i", 0.2741, 0.3677, 0.912], ["Se", "2i", 0.3982, 0.2024, 0.5305], ["O", "2i", 0.0164, 0.1303, 0.183], ["O", "2i", 0.0309, 0.2945, 0.8529], ["O", "2i", 0.1598, 0.7025, 0.6157], ["O", "2i", 0.2717, 0.591, 0.9067], ["O", "2i", 0.3152, 0.399, 0.5597], ["O", "2i", 0.3331, 0.3794, 0.1194], ["O", "2i", 0.3469, 0.9937, 0.8559], ["O", "2i", 0.3764, 0.7525, 0.3337], ["O", "2i", 0.4422, 0.1847, 0.3431]], "relaxed_in": "r²SCAN", "starting_structure": "a calculated one from the Materials Project"}, "values": {"refractive_index_at_long_wavelengths": 1.8, "electronic_permittivity": 3.24, "refractive_index_at_589_nm": 1.83, "refractive_index_at_589_nm_by_polarisation": {"at 34° from b": 1.79, "at 14° from a": 1.83, "at 31° from c": 1.86}, "birefringence_at_long_wavelengths": 0.057, "birefringence_at_589_nm": 0.069, "abbe_number": 37, "onset_of_direct_absorption_at_1_per_μm_eV": 3.76, "onset_above_band_gap_eV": 0.01, "onset_of_direct_absorption_at_10_per_μm_eV": 4.39, "direct_absorption_at_589_nm_per_μm": 0, "efficiency_of_an_ideal_solar_cell_0.5_μm_thick_by_direct_absorption_percent": 0.3}, "ground_state": {"method": "r²SCAN", "program": "dft", "energy_above_hull_meV_per_atom": 3, "magnetic_order": "antiferromagnetic"}, "notes_on_the_results": {"notes": ["Every transition is moved up by 2.27 eV, which makes the least direct gap 3.76 eV, as in HSE06. That is also its band gap, to within 0.02 eV.", "The transition across r²SCAN's least direct gap is weak: its Kane energy 2|p|²/m is 0.02 eV, as a mean over polarisations. That is summed over the 2 transitions within about 0.03 eV of the lowest. No transition at that point up to 3.0 eV higher has a mean Kane energy of 1 eV.", "Some polarisation reaches 1 per μm at 3.76 eV, and at 4.00 eV all of them do, a spread of 0.24 eV. The first polarisation lies at 36° from c and the last at 40° from b, 81° apart. In between, the strongest absorption falls back to 0.20 per μm, at 3.89 eV.", "Up to 11 eV, the mean ε₂, smoothed, has peaks of 0.43 at 4.1 eV, 0.52 at 4.9 eV, 0.66 at 6.2 eV and 3.5 at 8.5 eV.", "The shift exceeds the gap that it corrects, so the strength of the absorption near the edge is uncertain. Where that absorption is strong, the index is uncertain too, even at long wavelengths. In a magnet one shift for all transitions is crude, and those within an ion's own shell, which colour many such crystals, are missing.", "The remaining notes are on the crystal's structure and ground state.", "Without a U, the gap in r²SCAN of a compound with moments on an open d shell can be several times too narrow."]}, "run_times": {"this_property": ["HSE06 single point with band energies (60 atoms, 6 k-points, bands at 3 k-points, spin-polarised): 99 s on 32 vCPUs (AMD EPYC).", "r²SCAN single point with independent-particle optics (60 atoms, 60 k-points, 227 empty bands, spin-polarised): 39 min on 32 vCPUs (AMD EPYC).", "r²SCAN single point with independent-particle optics (60 atoms, 60 k-points, 1 k-point for the optics, 117 empty bands, spin-polarised): 3.8 min on 16 vCPUs (AMD EPYC).", "Together these used 23 vCPU-hours."]}}